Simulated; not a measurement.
{"formula": "InAl8", "space_group": "I4/mmm", "property": "relaxed structure and formation energy", "method": {"name": "r²SCAN", "program": "dft", "known_error": "On alloys and other crystals with few anions or none in our tests, it missed measured formation enthalpies by 0.05 eV per atom and volumes by 1.5% on average. Its competing phases and elements may have used any of our builds. Put on one zero, their energies agreed within 0.13 meV per atom in nine of ten, but about one magnetic run in fifty ended in another state."}, "notes": ["A learned potential took the relaxation's first steps, and DFT finished it. No distortion of lower symmetry was looked for, except any that an order of spins or orbitals brings, so the crystal may be unstable against one.", "The hull is built from a list of measured and predicted phases of these elements, in the same method. Most of those were relaxed by a learned potential and then loosely by DFT, which in a few left the potential's cell as it was.", "The states at the Fermi level are averaged over about 0.1 eV.", "A label such as Al1 counts that element's sites, in the structure's order.", "Our list of phases has no other structure of this formula, so none was compared."], "structure": {"cell": {"a": 8.7, "c": 4.047}, "sites": [["In", "2a", 0, 0, 0], ["Al", "8h", 0.3268, 0.3268, 0], ["Al", "8i", 0.3395, 0, 0]], "relaxed_in": "r²SCAN", "before_relaxation": {"source": "a calculated one from the Alexandria database", "space_group": "I4/mmm", "cell": {"a": 8.79, "c": 4.124}, "sites": [["In", "2a", 0, 0, 0], ["Al", "8h", 0.3261, 0.3261, 0], ["Al", "8i", 0.3396, 0, 0]]}}, "values": {"formation_energy_eV_per_atom": 0.087, "energy_above_hull_meV_per_atom": 87, "cohesive_energy_eV_per_atom": 3.37, "band_gap_eV": 0.0, "states_at_fermi_level_per_eV_per_atom": 0.41, "unenhanced_sommerfeld_coefficient_mJ_per_K2_per_mol_of_atoms": 0.98, "density_g_per_cm3": 3.59, "volume_Å3_per_atom": 17.02, "magnetic_order": "none", "dimensions_of_bonding": 3, "is_polar": false, "nearest_neighbours_Å": {"Al–Al": 2.77, "In–Al": 2.94}, "neighbours": {"In": "12 Al (8 at 2.94 and 4 at 2.95 Å) [cuboctahedron]", "Al1": "10 Al at 2.77 to 3.01 Å and 2 In at 2.94 Å [cuboctahedron]", "Al2": "11 Al at 2.79 to 2.91 Å and 1 In at 2.95 Å [cuboctahedron]"}, "lowest_mixture_of_other_formulas": [{"formula": "Al", "share_of_atoms": 0.889}, {"formula": "In", "share_of_atoms": 0.111}], "energy_above_that_mixture_meV_per_atom": 87}, "notes_on_the_results": {"notes": ["The formation energy is relative to tetragonal In and fcc Al.", "No moments survive from a start with parallel spins."]}, "run_times": {"relaxation_and_ground_state": ["The learned potential PET-MAD, first guess at the structure, which DFT may not use (9 atoms): 17 s on 4 vCPUs (Intel Xeon).", "r²SCAN single point, 4 runs (9 atoms): from 3 s (192 k-points, light settings) to 15 s (192 k-points, spin-polarised, light settings) on 4 vCPUs, summing to 32 s.", "r²SCAN relaxation, 2 runs (9 atoms): 16 s (320 k-points, 8 steps) and 16 s (648 k-points, 5 steps) on 4 vCPUs (Intel Xeon 6975P-C).", "r²SCAN single point with band energies (9 atoms, 320 k-points, bands at 150 k-points): 14 s on 4 vCPUs (Intel Xeon 6975P-C).", "Together these used 6.3 vCPU-minutes."]}}